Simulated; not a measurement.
{"formula": "Ni6GeSi", "space_group": "P4/mmm", "property": "plasma frequency and Fermi velocity", "method": {"name": "r²SCAN", "program": "The DFT code and BoltzTraP2 26.3.1", "known_error": "In our tests on 28 metals, its plasma frequencies missed the measured ones by 13% in the median and were mostly too high, most of all in the magnets Fe and FeSn, at 1.7 and 2.6 times the measured."}, "notes": ["BoltzTraP2 interpolated the bands from 3780 irreducible k-points. The sums over the Fermi surface are at 300 K, without spin–orbit coupling. The plasma frequency is Drude's, unscreened. All electrons are taken to have one mean free path λ, which isn't calculated. Correlations that make electrons heavier are left out."], "caution": "The crystal's structure or ground state is in some doubt; see the notes after the results.", "values": {"plasma_frequency_eV": 5.02, "rms_fermi_velocity_1e5_m_per_s": 4.52, "resistivity_times_mean_free_path_1e-16_ohm_m2": 9.42, "lowest_plasma_frequency_eV": 4.19, "highest_plasma_frequency_eV": 6.36, "resistivity_times_mean_free_path_along_best_axis_1e-16_ohm_m2": 5.94, "resistivity_times_mean_free_path_along_worst_axis_1e-16_ohm_m2": 13.3}, "structure": {"cell": {"a": 3.581, "c": 6.701}, "sites": [["Ni", "1a", 0, 0, 0], ["Ni", "1d", 0.5, 0.5, 0.5], ["Ni", "4i", 0, 0.5, 0.2428], ["Ge", "1b", 0, 0, 0.5], ["Si", "1c", 0.5, 0.5, 0]], "relaxed_in": "r²SCAN", "starting_structure": "a calculated one from the Open Quantum Materials Database"}, "ground_state": {"method": "r²SCAN", "program": "dft", "energy_above_hull_meV_per_atom": 45, "magnetic_order": "none"}, "notes_on_the_results": {"notes": ["The plasma frequency is 4.19 eV in the ab plane and 6.36 along c, with a root mean square of 5.02. On their own k-mesh, these sums have 0.51 states per eV and atom at the Fermi level.", "The resistivity times λ is 13.3 × 10⁻¹⁶ Ω m² in the ab plane and 5.94 along c, with a harmonic mean of 9.42.", "The remaining notes are on the crystal's structure and ground state.", "The crystal's relaxation moved far from the starting structure.", "Another structure of this formula, one from the Materials Project in space group P4/mmm too but with its atoms arranged differently, lies 45 meV per atom below the crystal."]}, "run_times": {"this_property": ["r²SCAN single point with band energies, 2 runs (8 atoms, 512 k-points): 15 s (bands at 90 k-points) and 23 s (bands at 220 k-points) on 4 vCPUs (Intel Xeon).", "r²SCAN single point with band energies, 11 runs (8 atoms, 512 k-points): from 11 s (bands at 550 k-points) to 24 s (bands at 945 k-points) on 16 vCPUs (Intel Xeon), summing to 3.1 min.", "BoltzTraP2, band interpolation and Boltzmann transport, 4 runs (8 atoms, 8 bands): from 6 s (90 irreducible k-points) to 19 s (1,430 irreducible k-points) on 4 vCPUs (AMD EPYC), summing to 40 s.", "BoltzTraP2, band interpolation and Boltzmann transport (8 atoms, 8 bands, 3,780 irreducible k-points): 68 s on 32 vCPUs (AMD EPYC).", "Together these used 91 vCPU-minutes."]}}